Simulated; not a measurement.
{"formula": "C10H20N2NiS4", "space_group": "P2_1/c", "property": "refractive index and optical absorption", "method": {"name": "r²SCAN+rVV10 by independent particles, moved to HSE06's gap, without excitons, local fields, phonons or spin–orbit coupling", "program": "dft", "known_error": "In our tests on three crystals of molecules or rare-gas atoms the refractive index was 6 to 9% too high, partly because their relaxed cells are denser than the measured ones."}, "notes": ["The onsets rest on HSE06's gap, which is too narrow in such crystals, and leave out excitons, which lower a real edge and so take back much of that error, or reverse it. In our two tests, that gap lay 0.3 and 0.4 eV above the measured edge of absorption.", "Coordinates of k are in the reciprocal axes of the conventional cell."], "caution": "The crystal's structure or ground state is in some doubt; see the notes after the results.", "values": {"refractive_index_at_long_wavelengths": 1.8, "electronic_permittivity": 3.23, "refractive_index_at_589_nm": 1.85, "refractive_index_at_589_nm_by_polarisation": {"at 37° from c": 1.7, "along b": 1.89, "at 43° from a": 1.93}, "birefringence_at_long_wavelengths": 0.2, "birefringence_at_589_nm": 0.228, "abbe_number": 21, "onset_of_direct_absorption_at_1_per_μm_eV": 3.51, "onset_above_band_gap_eV": 0.01, "onset_of_direct_absorption_at_10_per_μm_eV": 4.14, "direct_absorption_at_589_nm_per_μm": 0, "efficiency_of_an_ideal_solar_cell_0.5_μm_thick_by_direct_absorption_percent": 1.0}, "structure": {"cell": {"a": 5.886, "b": 11.323, "c": 11.421, "beta": 96.19}, "sites": [["N", "4e", 0.2482, 0.2457, 0.2304], ["H", "4e", 0.0658, 0.6731, 0.754], ["H", "4e", 0.0675, 0.5305, 0.1947], ["H", "4e", 0.0941, 0.0719, 0.5791], ["H", "4e", 0.1643, 0.1228, 0.8447], ["H", "4e", 0.3384, 0.0287, 0.6744], ["H", "4e", 0.3133, 0.214, 0.4675], ["H", "4e", 0.3488, 0.0767, 0.397], ["H", "4e", 0.4116, 0.6504, 0.0285], ["H", "4e", 0.421, 0.6779, 0.2476], ["H", "4e", 0.4593, 0.6856, 0.6774], ["Ni", "2a", 0, 0, 0], ["C", "4e", 0.1147, 0.1489, 0.7533], ["C", "4e", 0.1563, 0.0488, 0.6697], ["C", "4e", 0.1698, 0.1668, 0.1511], ["C", "4e", 0.4263, 0.1631, 0.417], ["C", "4e", 0.4653, 0.2273, 0.3039], ["S", "4e", 0.0941, 0.671, 0.4294], ["S", "4e", 0.3136, 0.0428, 0.1131]], "relaxed_in": "r²SCAN+rVV10", "starting_structure": "a measured one from the Crystallography Open Database"}, "ground_state": {"method": "r²SCAN+rVV10", "program": "dft", "energy_above_hull_meV_per_atom": 110, "magnetic_order": "none"}, "notes_on_the_results": {"notes": ["Every transition is moved up by 1.64 eV, which makes the least direct gap 3.50 eV, as in HSE06. That is also its band gap.", "The transition across r²SCAN+rVV10's least direct gap, at a point near k = (0.39, 0.04, 0.15), is forbidden or nearly so: its Kane energy 2|p|²/m is under 0.01 eV. The first transition at that point whose mean Kane energy is 1 eV or more lies 1.63 eV higher.", "Some polarisation reaches 1 per μm at 3.50 eV, and at 3.68 eV all of them do, a spread of 0.17 eV. The first polarisation lies nearly perpendicular to the bc plane and the last perpendicular to the bc plane, 7° apart. In between, the strongest absorption falls back to 0.65 per μm, at 3.64 eV.", "Up to 11 eV, the mean ε₂, smoothed by 0.1 eV, has peaks of 2.0 at 4.3 eV, 4.8 at 5.1 eV, 5.1 at 6.3 eV and 1.3 at 8.3 eV.", "The remaining notes are on the crystal's structure and ground state.", "Its volume ends 8% smaller than in the measured structure from which it began. The calculation leaves out thermal and zero-point expansion.", "In our tests on crystals of molecules, so narrow a gap in r²SCAN+rVV10 was typically 40 to 50% narrower than HSE06's."]}, "run_times": {"this_property": ["HSE06 single point with band energies (74 atoms, 12 k-points, bands at 7 k-points): 45 s on 32 vCPUs (Intel Xeon).", "r²SCAN+rVV10 single point with independent-particle optics (74 atoms, 24 k-points, 12-point k-mesh for the optics, 303 bands, k·p interpolation between the k-points): 43 s on 16 vCPUs (AMD EPYC).", "r²SCAN+rVV10 single point with independent-particle optics (74 atoms, 24 k-points, 1 k-point for the optics, 106 empty bands): 54 s on 16 vCPUs (Intel Xeon).", "Together these used 50 vCPU-minutes."]}}